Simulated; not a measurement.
{"formula": "ZrNiAl5", "space_group": "P4/mmm", "property": "plasma frequency and Fermi velocity", "method": {"name": "r²SCAN", "program": "The DFT code and BoltzTraP2 26.3.1", "known_error": "In our tests on 28 metals, its plasma frequencies missed the measured ones by 13% in the median and were mostly too high, most of all in the magnets Fe and FeSn, at 1.7 and 2.6 times the measured."}, "notes": ["BoltzTraP2 interpolated the bands from 432 irreducible k-points. The sums over the Fermi surface are at 300 K, without spin–orbit coupling. The plasma frequency is Drude's, unscreened. All electrons are taken to have one mean free path λ, which isn't calculated. Correlations that make electrons heavier are left out."], "structure": {"cell": {"a": 4.108, "c": 6.677}, "sites": [["Zr", "1a", 0, 0, 0], ["Ni", "1b", 0, 0, 0.5], ["Al", "1c", 0.5, 0.5, 0], ["Al", "4i", 0, 0.5, 0.3036]], "relaxed_in": "r²SCAN", "starting_structure": "a calculated one from the Alexandria database"}, "values": {"plasma_frequency_eV": 4.74, "rms_fermi_velocity_1e5_m_per_s": 6.64, "resistivity_times_mean_free_path_1e-16_ohm_m2": 16.3, "lowest_plasma_frequency_eV": 3.13, "highest_plasma_frequency_eV": 5.37, "resistivity_times_mean_free_path_along_best_axis_1e-16_ohm_m2": 13.3, "resistivity_times_mean_free_path_along_worst_axis_1e-16_ohm_m2": 30.0}, "ground_state": {"method": "r²SCAN", "program": "dft", "energy_above_hull_meV_per_atom": 21, "magnetic_order": "none"}, "notes_on_the_results": {"notes": ["The plasma frequency is 5.37 eV in the ab plane and 3.13 along c, with a root mean square of 4.74. On their own k-mesh, these sums have 0.31 states per eV and atom at the Fermi level.", "The resistivity times λ is 13.3 × 10⁻¹⁶ Ω m² in the ab plane and 30.0 along c, with a harmonic mean of 16.3."]}, "run_times": {"this_property": ["r²SCAN single point with band energies, 2 runs (7 atoms, 384 k-points): 8 s (bands at 75 k-points) and 12 s (bands at 180 k-points) on 4 vCPUs (AMD EPYC).", "r²SCAN single point with band energies, 3 runs (7 atoms, 384 k-points): from 5 s to 7 s (both of those: bands at 320 k-points) on 16 vCPUs (AMD EPYC), summing to 19 s.", "BoltzTraP2, band interpolation and Boltzmann transport, 3 runs (7 atoms): from 7 s (3 bands, 432 irreducible k-points) to 11 s (4 bands, 180 irreducible k-points) on 4 vCPUs (AMD EPYC), summing to 28 s.", "Together these used 8.3 vCPU-minutes."]}}